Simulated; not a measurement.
{"material": "amorphous Al₅₆B₄₄ oxynitride with 31% N", "family": "silicate glasses and oxynitrides", "design": {"base": "Al", "second": "B", "second_percent": 44, "third": null, "third_percent": 0, "fourth": null, "fourth_percent": 0, "nitrogen": 31}, "nominal_atomic_percent": {"Al": 24.36, "B": 19.14, "N": 17.51, "O": 38.98}, "method": "One cell of this glass, which learned potentials quenched from the melt and DFT then relaxed. One cell's values scatter about the glass's. Springs kept the hot anions from pairing. So fast a quench leaves more disorder than a real glass has, and the composition may really crystallise or unmix. VASP then calculated the cells in r²SCAN+rVV10 at one k-point, without spin. A cell counts as relaxed if no force is over 0.15 eV/Å. A learned potential proposes how the ions follow a strain or a field, and directions in which it slides are pinned. That can leave one cell's modulus a fifth too high. The moduli are Voigt's averages, an upper bound. Neighbours are counted within 1.32 times the cation's usual distance to its three nearest anions, and their means are over the cations. The mean bond length averages each kind of bond's median. The formation energy is from the elements' crystals and molecules, whose runs had their own cutoff and k-meshes, with no correction. The electrons' responses are plain r²SCAN's. The spectrum is of independent electrons on a finer mesh, with the empty bands raised by HSE06's shift. Tauc's line is fitted where α is 30,000 to 200,000 per cm, and no gap is given where it ends well below the cells' lowest transitions. The index is at 633 nm, from ε∞ in a finite field, with that spectrum's dispersion.", "check_against_measurements": {"summary": "Against measurements on dense films and bulk glasses of oxides and oxynitrides, this method's mean error, and its root-mean-square error in a change, were: density 1% low and 5% (45 cases); Young's modulus 18% low and 21% (29 cases); index 1% high and 3% (34 cases); dielectric constant κ 3% low and 37% (76 cases); Tauc gap 13% low and 23% (31 cases, and 1 with no value). Over amorphous materials of all sorts, they were 1% high and 2% for 50 bond lengths, and 1% high and 13% for 53 coordination numbers. No formation energy or thermal conductivity was compared.", "properties": {"density": {"bar": "met", "least_change_taken_as_resolved": "12%"}, "Young's modulus": {"bar": "missed, with an error in a change of 21% (23% among films), against a bar of 11% and 64% for predicting no change", "least_change_taken_as_resolved": "26%"}, "refractive index": {"bar": "missed, with an error in a change of 4.1% among films, against a bar of 3.5% and 19% for predicting no change", "least_change_taken_as_resolved": "7%"}, "dielectric constant κ": {"bar": "missed, with an error in a change of 37% (45% among films), against a bar of 15% and 90% for predicting no change", "least_change_taken_as_resolved": "57%"}, "Tauc gap": {"bar": "missed, with an error in a change of 23%, against a bar of 9% and 39% for predicting no change", "least_change_taken_as_resolved": "26%"}, "mean bond length": {"bar": "missed, with an error in a change of 2.7% among films, against a bar of 2% and 22% for predicting no change", "least_change_taken_as_resolved": "4%"}, "mean coordination number": {"bar": "missed, with an error in a change of 13% (15% among films), against a bar of 10% and 69% for predicting no change", "least_change_taken_as_resolved": "17%"}}}, "caution": "Some of these results are doubtful; see the notes after them.", "atoms_in_the_cell": {"Al": 25, "B": 19, "N": 18, "O": 39}, "density_g_per_cm3": 2.69, "youngs_modulus_gpa": 139.973, "mean_coordination": 3.841, "mean_bond_length_angstrom": 1.697, "formation_energy_ev_per_atom": -2.289, "bulk_modulus_gpa": 107.482, "shear_modulus_gpa": 54.551, "failures": [], "structure_from_the_learned_potential": {"cubic_cell_side_angstrom": 10.289, "positions_angstrom": {"Al": [[5.335, 4.447, 0.798], [7.061, 10.139, 9.387], [4.047, 4.661, 3.375], [0.281, 8.696, 6.122], [10.281, 3.382, 1.598], [7.157, 2.462, 6.773], [3.661, 7.852, 2.444], [1.55, 3.179, 6.593], [5.831, 0.184, 6.778], [1.494, 6.024, 2.367], [0.748, 9.018, 3.497], [2.599, 0.624, 4.924], [2.304, 6.411, 7.418], [2.163, 10.278, 0.201], [8.409, 7.018, 4.25], [7.847, 9.252, 2.317], [5.655, 7.859, 4.989], [8.147, 3.933, 10.145], [5.399, 5.483, 7.09], [6.356, 6.923, 2.332], [0.682, 7.948, 9.232], [9.177, 2.879, 4.919], [7.177, 6.963, 10.057], [6.581, 4.641, 4.698], [9.832, 0.166, 0.896]], "B": [[3.594, 4.291, 8.731], [0.016, 2.953, 8.94], [1.392, 3.627, 3.89], [7.674, 4.169, 2.639], [5.907, 3.583, 8.585], [8.233, 1.723, 2.631], [8.578, 0.492, 6.874], [6.46, 7.889, 7.775], [1.423, 1.523, 2.499], [2.568, 6.075, 10.082], [4.686, 9.385, 0.784], [3.46, 1.898, 7.426], [4.337, 0.648, 9.15], [9.66, 6.024, 0.678], [8.595, 5.018, 6.525], [2.166, 5.645, 5.24], [9.725, 6.426, 7.14], [2.859, 8.208, 5.104], [5.034, 2.194, 4.724]], "N": [[4.877, 3.919, 9.421], [9.825, 3.26, 10.104], [7.39, 0.71, 7.723], [1.413, 2.915, 2.629], [10.22, 5.255, 1.746], [5.25, 10.153, 9.991], [0.397, 7.378, 7.46], [2.144, 4.97, 3.92], [7.037, 8.12, 3.776], [2.688, 6.897, 5.654], [5.878, 8.609, 6.697], [7.941, 3.995, 5.903], [4.565, 1.062, 7.786], [1.876, 9.243, 5.339], [7.472, 5.479, 3.259], [8.232, 3.04, 3.326], [5.115, 3.603, 4.467], [0.664, 3.105, 4.988]], "O": [[0.688, 9.59, 9.824], [8.658, 1.538, 5.95], [5.245, 8.548, 1.729], [5.883, 6.131, 0.666], [8.792, 6.347, 5.985], [4.136, 3.957, 1.848], [0.382, 2.616, 7.789], [1.853, 7.74, 2.896], [9.736, 9.378, 2.33], [7.119, 3.854, 1.326], [2.731, 6.38, 1.096], [1.686, 4.986, 6.412], [8.21, 10.17, 0.36], [4.646, 6.4, 3.061], [1.522, 0.54, 3.474], [9.914, 8.025, 4.561], [2.333, 7.13, 9.138], [5.844, 6.088, 5.516], [9.462, 9.779, 6.885], [6.02, 1.574, 5.58], [6.452, 6.497, 8.085], [3.819, 5.479, 7.774], [7.223, 3.239, 8.868], [4.017, 8.526, 4.345], [4.045, 1.336, 4.319], [3.06, 3.188, 7.845], [2.505, 1.594, 6.435], [3.088, 1.012, 9.557], [7.502, 0.643, 2.886], [2.526, 4.805, 9.584], [5.773, 3.718, 7.199], [10.261, 7.14, 0.24], [1.197, 0.97, 1.237], [7.162, 8.4, 8.895], [8.488, 5.678, 10.199], [9.386, 5.187, 7.665], [3.284, 9.255, 1.058], [7.653, 7.763, 1.295], [9.289, 1.751, 1.739]]}}, "structure_relaxed_by_dft": {"cubic_cell_side_angstrom": 10.273, "positions_angstrom": {"Al": [[5.342, 4.426, 0.803], [7.053, 10.111, 9.361], [4.038, 4.665, 3.362], [0.274, 8.68, 6.127], [0.06, 3.36, 1.551], [7.132, 2.453, 6.766], [3.646, 7.836, 2.425], [1.523, 3.184, 6.579], [5.79, 0.181, 6.748], [1.491, 6.029, 2.373], [0.735, 9.01, 3.494], [2.6, 0.608, 4.932], [2.307, 6.392, 7.42], [2.169, 0.014, 0.208], [8.395, 7.0, 4.245], [7.836, 9.229, 2.33], [5.649, 7.841, 4.97], [8.145, 3.926, 10.112], [5.385, 5.468, 7.072], [6.338, 6.93, 2.31], [0.692, 7.957, 9.225], [9.135, 2.858, 4.908], [7.179, 6.95, 10.032], [6.573, 4.629, 4.678], [9.815, 0.188, 0.9]], "B": [[3.581, 4.275, 8.743], [0.01, 2.919, 8.894], [1.384, 3.63, 3.88], [7.674, 4.168, 2.635], [5.89, 3.559, 8.568], [8.19, 1.733, 2.622], [8.542, 0.479, 6.859], [6.458, 7.868, 7.751], [1.425, 1.508, 2.525], [2.587, 6.095, 10.083], [4.689, 9.357, 0.769], [3.424, 1.897, 7.426], [4.335, 0.66, 9.149], [9.665, 6.012, 0.672], [8.585, 4.995, 6.519], [2.183, 5.643, 5.239], [9.722, 6.399, 7.139], [2.863, 8.191, 5.106], [5.014, 2.206, 4.706]], "N": [[4.867, 3.886, 9.413], [9.828, 3.237, 10.065], [7.351, 0.706, 7.697], [1.444, 2.9, 2.633], [10.226, 5.224, 1.728], [5.25, 10.122, 9.961], [0.401, 7.354, 7.46], [2.146, 4.972, 3.914], [7.033, 8.111, 3.766], [2.709, 6.882, 5.664], [5.867, 8.589, 6.68], [7.918, 3.982, 5.898], [4.513, 1.038, 7.766], [1.883, 9.221, 5.374], [7.482, 5.483, 3.253], [8.154, 3.027, 3.345], [5.086, 3.614, 4.468], [0.631, 3.132, 4.966]], "O": [[0.699, 9.606, 9.794], [8.636, 1.523, 5.931], [5.239, 8.512, 1.715], [5.883, 6.111, 0.655], [8.786, 6.326, 5.975], [4.124, 3.949, 1.841], [0.33, 2.577, 7.728], [1.847, 7.73, 2.922], [9.713, 9.374, 2.33], [7.117, 3.847, 1.306], [2.75, 6.412, 1.117], [1.686, 4.975, 6.413], [8.22, 10.184, 0.321], [4.645, 6.394, 3.06], [1.504, 0.522, 3.5], [9.901, 8.009, 4.561], [2.347, 7.141, 9.124], [5.84, 6.076, 5.502], [9.434, 9.753, 6.88], [6.002, 1.577, 5.561], [6.443, 6.472, 8.071], [3.814, 5.461, 7.775], [7.22, 3.223, 8.832], [4.018, 8.519, 4.335], [4.024, 1.341, 4.309], [3.014, 3.178, 7.869], [2.488, 1.62, 6.405], [3.119, 1.08, 9.616], [7.462, 0.638, 2.839], [2.522, 4.815, 9.604], [5.748, 3.704, 7.183], [10.266, 7.137, 0.247], [1.193, 0.965, 1.259], [7.181, 8.38, 8.863], [8.491, 5.672, 10.163], [9.381, 5.151, 7.659], [3.277, 9.244, 1.06], [7.645, 7.764, 1.28], [9.281, 1.779, 1.754]]}}, "notes_on_the_results": {"known_limit": "Over the 6 cells of amorphous Al₅₆B₄₄ oxynitride with 31% N, 6 of the 115 B atoms have only two neighbours. The learned potential's fast quench often leaves such atoms, so boron's coordination here, and the properties that depend on it, needn't be a real glass's."}, "run_times": ["melt and quench on the learned potential PET-MAD-S 1.6 (with VASP's single points, to correct its pressure), 6 runs (99 to 101 atoms): 5,731 to 6,904 s each on 4 vCPUs (AMD EPYC).", "r²SCAN+rVV10 relaxation in VASP, 6 runs (99 to 101 atoms): 229 to 369 s each on 16 vCPUs (AMD EPYC, Intel Xeon).", "r²SCAN response to a field in VASP, 4 runs (99 to 101 atoms): 457 to 1,002 s each on 16 vCPUs (AMD EPYC, Intel Xeon).", "r²SCAN+rVV10 force constants in VASP, 4 runs (99 to 101 atoms): 305 to 664 s each on 16 vCPUs (AMD EPYC).", "r²SCAN+rVV10 elastic constants in VASP, 5 runs (99 to 101 atoms): 532 to 1,646 s each on 16 vCPUs (AMD EPYC, Intel Xeon).", "HSE06 levels in VASP, 4 runs (99 to 101 atoms): 81 to 107 s each on 16 vCPUs (AMD EPYC, Intel Xeon).", "r²SCAN optical spectrum in VASP, 4 runs (99 to 101 atoms): 348 to 437 s each on 16 vCPUs (AMD EPYC, Intel Xeon).", "r²SCAN+rVV10 elastic constants in VASP, with no result: 955 s on 16 vCPUs (AMD EPYC)."]}